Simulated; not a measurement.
{"formula": "SrRhV2O8", "space_group": "P-3m1", "property": "band gap", "method": {"name": "HSE06, without phonons or spin–orbit coupling", "program": "dft", "known_error": "In our one test on a magnet of a 4d or 5d metal HSE06's gap was about 2 eV wider than the measured one, and in 44 magnetic insulators of 3d metals it missed by 0.7 eV on average."}, "notes": ["The least direct gap is taken within one spin.", "HSE06's band edges were sought on its k-mesh, at points where the ground state's bands lie at or near their edges, and where its own levels pointed to a narrower gap. So a place that symmetry doesn't fix is usually taken from those bands, and is only rough.", "An atomic sphere holds only a third to three quarters of a 4d or 5d ion's spin.", "Coordinates of k are in the reciprocal axes of the conventional cell.", "The remaining notes are on the crystal's structure and ground state.", "Without a U, r²SCAN can turn an insulating oxide or halide with moments into a metal.", "r²SCAN can give a metal moments that are too large, or that the real one lacks, and can choose the wrong order."], "caution": "Some of these results are doubtful; see the notes after them.", "values": {"band_gap_eV": 0.64, "gap_type": "indirect", "valence_top_at": "near k = (0.27, 0.2, 0.5)", "conduction_bottom_at": "Γ", "least_direct_gap_eV": 1.14, "least_direct_gap_at": "near k = (0.2, 0.2, 0.5)", "sizes_of_the_largest_moments_within_atomic_spheres_μB": {"Rh": 0.55}}, "structure": {"cell": {"a": 5.5, "c": 6.702}, "sites": [["Sr", "1a", 0, 0, 0], ["Rh", "1b", 0, 0, 0.5], ["V", "2d", "1/3", "2/3", 0.2446], ["O", "2d", "1/3", "2/3", 0.9998], ["O", "6i", 0.1599, 0.8401, 0.3194]], "relaxed_in": "r²SCAN", "starting_structure": "a calculated one from the Alexandria database"}, "ground_state": {"method": "r²SCAN", "program": "dft", "energy_above_hull_meV_per_atom": 92, "band_gap_eV": 0.0, "magnetic_order": "ferromagnetic", "kind_of_order_is_decided_in_this_method": false}, "notes_on_the_results": {"notes": ["Both edges belong to the minority spin.", "HSE06's state is the lower of two that were found with the d or f orbitals filled differently, by 13 meV per atom.", "HSE06 can hold up moments and open a false gap in a compound of a 4d or 5d metal that is really a metal, as many ruthenates and molybdates are.", "The structure was relaxed as a metal's, since r²SCAN leaves it no gap.", "The remaining notes are on the crystal's structure and ground state.", "The magnetic order is undecided, since the lowest states are too close to rank with confidence.", "The Rh ions lie on a symmetry axis and, by a rough count from the net moment, may have their d level partly filled. Uniform strains that split it led to no clearly lower state, but no run started from a Jahn–Teller distortion that alternates from ion to ion. So r²SCAN could have missed a gap that needs such a distortion, or an order of the orbitals or charges.", "The ground state's Fermi level lies about 0.4 eV below a gap of about 1.6 eV, with 1 hole between them for every 12 atoms.", "The ground state leaves out spin–orbit coupling, which is strong on Rh, and can change or remove the moments, and with them the order and any gap."]}, "run_times": {"this_property": ["HSE06 single point with band energies (12 atoms, 100 k-points, bands at 8 k-points, spin-polarised): 3.1 min on 16 vCPUs (AMD EPYC).", "PBEsol+U single point, 3 runs (12 atoms, 18 k-points, spin-polarised): 6 to 10 s each on 4 vCPUs (AMD EPYC), summing to 24 s.", "PBEsol+U search for the lowest filling of the orbitals (12 atoms, 18 k-points, spin-polarised, light settings): 71 s on 4 vCPUs (AMD EPYC).", "PBEsol+U single point, 3 runs (12 atoms, 18 k-points, spin-polarised): 6 to 8 s each on 4 vCPUs (AMD EPYC), summing to 21 s.", "HSE06 single point with band energies, 2 runs (12 atoms, 100 k-points, spin-polarised): 84 s (bands at 20 k-points) and 94 s (bands at 8 k-points) on 16 vCPUs (AMD EPYC).", "Together these used 1.8 vCPU-hours."]}}